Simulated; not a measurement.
{"formula": "Ca2MnSbO6", "space_group": "P-1", "property": "lattice thermal conductivity", "of": {"temperature_K": 300}, "method": {"name": "the phonons' Boltzmann equation with three-phonon, four-phonon and isotope scattering but none by spins, and wave-like tunnelling between branches, on forces from r²SCAN+U", "program": "The DFT code, phono3py 4.13 and FourPhonon 1.3, with our own scripts for the force constants", "known_error": "In our test of r²SCAN near 300 K on 44 crystals that are bonded in three dimensions, it lay typically 13% above single crystals' measured values and 50% above polycrystals', and one in ten was off by a factor of 2. None of those was a metal or a magnet, or held hydrogen."}, "notes": ["The crystal is taken as perfectly ordered, and any mixing of its elements on one kind of site, as in a solid solution, would usually lower the conductivity, and greatly if their masses differ widely.", "The conductivity is a mean over directions, for the perfect lattice as it is at 0 K, whether or not that survives to this temperature.", "The force constants were fitted to the forces in 70 randomly displaced supercells, with Born charges found by perturbation theory with PBEsol+U, on the crystal as relaxed in that, with a U of 3.9 eV on Mn.", "The forces are those of the ferromagnetic state that was calculated, at 0 K. Heat that the spins carry is left out, and so is their scattering of phonons. That scattering would lower the lattice's part, above all where the spins are disordered. In our test at 300 K, MnF₂, MnO and MnTe, and NiO and Fe₂O₃ with a U, came out at 0.7 to 1.4 times their measured conductivities, but Cr₂O₃ at 3.4 times.", "The strongest bonds set the cubic forces' share, which says little of a loosely held atom.", "The carriers' medians are weighted by the heat that each mode carries, and that of the free path needn't be the product of the other two. These medians follow whichever modes still carry the heat, so more scattering can raise them.", "Branches are counted from the lowest at each wavevector.", "The phonons' mesh has 315 wavevectors, and a listed mode's share of the heat is that of all its equivalent wavevectors together. The modes nearest Γ also stand for the longer waves that the mesh misses, so their shares, and those of the lowest frequencies, depend on the mesh.", "Tunnelling between branches is in the conductivity, and is left out of the shares of the heat and of the medians.", "An element's sites are numbered in the order in which the structure lists them.", "The heat capacity and the diffusivity too are the vibrations' alone.", "Wavevectors q are in the reciprocal axes of the conventional cell.", "The values leave out spin–orbit coupling.", "The remaining notes are on the crystal's structure and ground state.", "In our tests on oxides, the gap in r²SCAN with a U missed measured ones by 0.5 eV on average, and was about as often too wide as too narrow.", "r²SCAN+U can choose the wrong magnetic order, or give one to a crystal that really has none.", "With a U, an order of the d orbitals can distort a crystal far more than it really does."], "caution": "The crystal's structure or ground state is in some doubt; see the notes after the results.", "structure": {"cell": {"a": 5.502, "b": 5.645, "c": 7.571, "alpha": 89.55, "beta": 89.61, "gamma": 85.87}, "sites": [["Ca", "2i", 0.0019, 0.5518, 0.2499], ["Ca", "2i", 0.484, 0.0515, 0.2489], ["Mn", "1a", 0, 0, 0], ["Mn", "1h", 0.5, 0.5, 0.5], ["Sb", "1b", 0, 0, 0.5], ["Sb", "1e", 0.5, 0.5, 0], ["O", "2i", 0.0932, 0.0289, 0.7539], ["O", "2i", 0.1835, 0.2775, 0.451], ["O", "2i", 0.2188, 0.3148, 0.0437], ["O", "2i", 0.2967, 0.8024, 0.0467], ["O", "2i", 0.3032, 0.7926, 0.4496], ["O", "2i", 0.4086, 0.5342, 0.7453]], "relaxed_in": "r²SCAN+U (U = 1.7 eV on Mn)", "starting_structure": "a calculated one from the Alexandria database"}, "values": {"conductivity_W_per_m_K": 5.5, "conductivity_by_axis_W_per_m_K": {"a": 5.2, "b": 4.9, "c": 6.2}, "principal_conductivities_W_per_m_K": [4.1, 5.9, 6.3], "isotopically_pure_conductivity_W_per_m_K": 5.5, "conductivity_in_100_nm_grains_W_per_m_K": 3.9, "conductivity_by_axis_within_one_100_nm_grain_W_per_m_K": {"a": 3.8, "b": 3.5, "c": 4.5}, "frequency_below_which_heat_is_carried_in_100_nm_grains_cm-1": {"50%": 90, "90%": 300}, "percent_of_heat_by_the_lowest_three_branches_in_100_nm_grains": 65, "lattice_thermal_diffusivity_mm2_per_s": 2.0, "isochoric_heat_capacity_MJ_per_m3_K": 2.76, "heat_carriers": {"median_free_path_nm": 35, "median_speed_km_per_s": 3.7, "median_lifetime_ps": 8.3, "percent_of_heat_capacity_that_carries_half_the_heat": 0.54}, "frequency_below_which_heat_is_carried_cm-1": {"50%": 78, "90%": 228}, "percent_of_heat_by_frequency_cm-1": {"0 to 50": 24, "50 to 100": 46, "100 to 150": 12, "150 to 200": 5, "200 to 250": 4, "250 to 300": 2, "300 to 350": 2, "350 to 400": 1, "over 400": 4}, "percent_of_heat_by_branch": {"1": 20, "2": 27, "3": 27, "4": 3, "5": 1, "6": 1, "7 to 60": 20}, "modes_that_carry_the_most_heat": [{"branch": 3, "at": "q = (1/9, 0, 0)", "equivalent_wavevectors": 2, "frequency_cm-1": 48, "speed_km_per_s": 7.2, "lifetime_ps": 28, "percent_of_heat": 4.7}, {"branch": 3, "at": "q = (0, 0, 1/5)", "equivalent_wavevectors": 2, "frequency_cm-1": 67, "speed_km_per_s": 7.4, "lifetime_ps": 15, "percent_of_heat": 4.0}, {"branch": 3, "at": "q = (0, 1/7, 0)", "equivalent_wavevectors": 2, "frequency_cm-1": 60, "speed_km_per_s": 7.0, "lifetime_ps": 17, "percent_of_heat": 3.8}, {"branch": 2, "at": "q = (0, 1/7, 0)", "equivalent_wavevectors": 2, "frequency_cm-1": 38, "speed_km_per_s": 4.5, "lifetime_ps": 27, "percent_of_heat": 2.5}, {"branch": 2, "at": "q = (1/9, 0, 0)", "equivalent_wavevectors": 2, "frequency_cm-1": 28, "speed_km_per_s": 4.1, "lifetime_ps": 41, "percent_of_heat": 2.3}, {"branch": 1, "at": "q = (0, 0, 1/5)", "equivalent_wavevectors": 2, "frequency_cm-1": 36, "speed_km_per_s": 4.0, "lifetime_ps": 26, "percent_of_heat": 2.1}, {"branch": 2, "at": "q = (0, 0, 1/5)", "equivalent_wavevectors": 2, "frequency_cm-1": 39, "speed_km_per_s": 4.3, "lifetime_ps": 22, "percent_of_heat": 2.0}, {"branch": 3, "at": "q = (0, 1/7, 1/5)", "equivalent_wavevectors": 2, "frequency_cm-1": 89, "speed_km_per_s": 7.0, "lifetime_ps": 10.0, "percent_of_heat": 1.8}], "heat_capacity_weighted_anharmonic_linewidth_percent_of_frequency": 2.0, "cubic_forces_at_classical_thermal_displacements_percent_of_harmonic": 15, "four_phonon_percent_of_heat_carrying_phonons_scattering": 11, "tunnelling_percent_of_conductivity": 11}, "ground_state": {"method": "r²SCAN+U", "program": "dft", "energy_above_hull_meV_per_atom": 1, "magnetic_order": "ferromagnetic", "kind_of_order_is_decided_in_this_method": false}, "notes_on_the_results": {"notes": ["The direction of the lowest principal value lies 39° from b.", "The conductivity would be 12% higher without four-phonon scattering, and unchanged in the relaxation-time approximation.", "Our own correction for the longest sound waves, which phono3py's mesh samples poorly, gives 16% of the conductivity.", "The grains' walls are taken to scatter every phonon. The conductivity in grains includes 0.61 W/(m K) of tunnelling, which was calculated again with the walls' scattering added to the modes' widths. The values by axis within one grain include tunnelling.", "Tunnelling isn't calculated again for the mean values without four-phonon scattering and with one isotope of each element, but is held at 0.61 W/(m K).", "By the fitted force constants, the lowest optical mode at Γ is 107 cm⁻¹, with 42% of its kinetic energy on Sb (25% on Sb1 and 17% on Sb2), 29% on O (13% on O5) and 26% on Ca (16% on Ca2); and the lowest mode of the waves that double the cell, at q = (0, 0, 1/2), is 83 cm⁻¹, moving the atoms mostly along a, with 42% of its kinetic energy on Sb (42% on Sb1), 30% on O (12% on O5 and 10% on O2) and 21% on Ca (17% on Ca2). A mode can be low because its atoms are heavy, so these shares needn't show which atom is held most loosely.", "A separate calculation of its harmonic spectrum, by frozen waves, found no imaginary mode at its own wavevectors.", "The remaining notes are on the crystal's structure and ground state.", "The crystal's relaxation began in space group P2_1/c with 20 atoms in the primitive cell, and didn't keep that symmetry.", "The magnetic order is undecided, since an order that lay near or below parallel spins in rougher runs has no final run on this structure.", "The gap depends on the magnetic order: on the k-points of the final runs in r²SCAN+U, an order with opposed spins at +1.0 meV per Mn has a gap about 0.5 eV wider than the given order's."]}, "run_times": {"this_property": ["Drawing of randomly displaced supercells: 6 s on 4 vCPUs (Intel Xeon).", "r²SCAN+U single point, 74 runs (spin-polarised): from 37 s (120 atoms, 6 k-points) to 5.6 min (160 atoms, 6 k-points) on 16 vCPUs, summing to 2.3 h.", "PBEsol+U single point, 4 runs (spin-polarised): from 9 s (40 atoms, 3×3×3 k-mesh) to 36 s (40 atoms, 90 k-points) on 16 vCPUs, summing to 76 s.", "PBEsol+U search for the lowest filling of the orbitals (40 atoms, 8 k-points, spin-polarised, light settings): 2.0 min on 4 vCPUs (Intel Xeon).", "PBEsol+U relaxation (40 atoms, 3×3×3 k-mesh, spin-polarised, 6 steps): 71 s on 16 vCPUs (Intel Xeon).", "PBEsol+U single point with band energies, 2 runs (20 atoms, 168 k-points, spin-polarised): 22 s (bands at 156 k-points) and 23 s (bands at 22 k-points) on 16 vCPUs.", "PBEsol+U DFPT permittivity and Born charges with their ground state (20 atoms, 96 k-points, further k-points of its own for the field's response, spin-polarised): 2.3 min on 16 vCPUs (Intel Xeon).", "phono3py and FourPhonon, phonon Boltzmann transport with three-phonon scattering and randomly sampled four-phonon processes, after a fit of force constants to given forces (20 atoms, 315 three-phonon q-points): 13 min on 16 vCPUs (Intel Xeon).", "Together these used 43 vCPU-hours."]}}